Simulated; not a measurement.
{"formula": "Sc3SnC", "space_group": "Pm-3m", "property": "Raman spectrum", "method": {"name": "harmonic modes at Γ, from force constants by perturbation theory in r²SCAN", "program": "The DFT code, with our own scripts for the modes and their symmetries", "known_error": "In our tests on 8 metals, half of 23 measured Raman lines were met within 2.1%, but three were 13 to 15% off."}, "notes": ["The k-points can move a metal's low modes far: in our tests a denser mesh raised one by half in one metal, and made a large imaginary one real in another.", "The values leave out spin–orbit coupling."], "values": {"lines_allowed_by_symmetry": 0, "strongest_line_cm-1": null, "strongest_line_percent_of_area": null, "strongest_line_efficiency_1e-9_per_cm_per_sr": 0, "total_efficiency_1e-9_per_cm_per_sr": 0, "lines": [], "optical_modes_by_where_symmetry_allows_them": {"infrared": "3T1u", "neither Raman nor infrared": "T2u"}}, "structure": {"cell": {"a": 4.523}, "sites": [["Sc", "3c", 0, 0.5, 0.5], ["Sn", "1a", 0, 0, 0], ["C", "1b", 0.5, 0.5, 0.5]], "relaxed_in": "r²SCAN", "starting_structure": "a calculated one from the Materials Project"}, "ground_state": {"method": "r²SCAN", "program": "dft", "energy_above_hull_meV_per_atom": 0, "magnetic_order": "none"}, "notes_on_the_results": {"notes": ["There is no first-order Raman line. Weaker scattering by pairs of phonons isn't calculated.", "A separate calculation of its harmonic spectrum, by frozen waves, found no imaginary mode at its own wavevectors."]}, "run_times": {"this_property": ["r²SCAN DFPT Γ-point phonons with their ground state (5 atoms, 11×11×11 k-mesh): 2.1 min on 16 vCPUs (AMD EPYC)."]}}